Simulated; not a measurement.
{"formula": "CrZrSbO6", "space_group": "P4_2nm", "property": "band gap", "method": {"name": "HSE06, without phonons or spin–orbit coupling, but for the values that name the coupling", "program": "dft", "known_error": "In our tests on 44 magnetic insulators of 3d metals, HSE06 missed the measured gap, mostly an edge of absorption, by 0.7 eV on average, and was usually too wide."}, "notes": ["Whether the gap is direct is judged in the zone of the magnetic cell, which is twice as large as the crystal's primitive cell and folds its bands.", "Excitations within a partly filled d shell can absorb light far below this gap.", "That is with the moments along c, and is only an estimate, since a magnet's band edges may be other states in the two methods.", "The remaining notes are on the crystal's structure and ground state.", "r²SCAN+U can choose the wrong magnetic order, or give one to a crystal that really has none."], "values": {"band_gap_eV": 4.26, "gap_type": "direct", "least_direct_gap_eV": 4.26, "band_gap_with_spin_orbit_eV": 4.26, "sizes_of_the_largest_moments_within_atomic_spheres_μB": {"Cr": 2.48}}, "structure": {"cell": {"a": 4.709, "c": 9.357}, "sites": [["Cr", "2a", 0, 0, 0], ["Zr", "2a", 0, 0, 0.3304], ["Sb", "2a", 0, 0, 0.6658], ["O", "4c", 0.186, 0.186, 0.832], ["O", "4c", 0.1981, 0.1981, 0.5068], ["O", "4c", 0.2007, 0.2007, 0.1618]], "relaxed_in": "r²SCAN+U (U = 1 eV on Cr)", "starting_structure": "a calculated one from the Alexandria database"}, "ground_state": {"method": "r²SCAN+U", "program": "dft", "energy_above_hull_meV_per_atom": 43, "band_gap_eV": 2.93, "band_gap_with_spin_orbit_eV": 2.94, "magnetic_order": "antiferromagnetic"}, "notes_on_the_results": {"notes": ["Spin–orbit coupling doesn't change the gap in r²SCAN+U on this structure, and so is taken not to change HSE06's."]}, "run_times": {"this_property": ["HSE06 single point with band energies (36 atoms, 32 k-points, bands at 3 k-points, spin-polarised): 2.0 min on 32 vCPUs (AMD EPYC)."]}}